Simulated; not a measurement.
{"formula": "CaAg2ZrF8", "space_group": "I-4", "property": "band gap under pressure", "method": {"name": "r²SCAN, from cells of slightly less and more volume with the shape and atoms relaxed, at 0 K", "program": "dft", "known_error": "In our tests of r²SCAN on nine mostly stiff crystals without moments, the gap's dE/d ln V was on average 1.0 eV from the measured one and its dE/dP 7 meV per GPa, though a soft crystal's error per GPa can be many times that."}, "notes": ["The remaining notes are on the crystal's structure and ground state.", "r²SCAN puts Cu's and Ag's filled d levels too high, so such a compound's gap is typically 1 to 2 eV too narrow, and can close."], "caution": "Some of these results are doubtful; see the notes after them.", "structure": {"cell": {"a": 5.786, "c": 10.051}, "sites": [["Ag", "2a", 0, 0, 0], ["Ag", "2c", 0, 0.5, 0.25], ["Ca", "2b", 0, 0, 0.5], ["Zr", "2d", 0, 0.5, 0.75], ["F", "8g", 0.1566, 0.3341, 0.9172], ["F", "8g", 0.1869, 0.2121, 0.679]], "relaxed_in": "r²SCAN", "starting_structure": "a calculated one, made by putting other elements into a structure from the Materials Project or the Crystallography Open Database and relaxing it with the learned potential PET-OMat"}, "values": {"gap_slope_with_pressure_meV_per_GPa": -17.8, "gap_slope_with_log_volume_eV": 1.29, "least_direct_gap_slope_with_log_volume_eV": 1.29, "hydrostatic_bulk_modulus_GPa": 72.6}, "ground_state": {"method": "r²SCAN", "program": "dft", "energy_above_hull_meV_per_atom": 36, "band_gap_eV": 2.85, "magnetic_order": "none"}, "notes_on_the_results": {"notes": ["With 2% less and more volume (steps of 0.02 in ln V), and the shape and atoms relaxed, the pressure changes by +1.48 and −1.42 GPa, which is a bulk modulus of 72.6 GPa. Each 1% of volume changes a by 0.11% and c by 0.78%.", "The r²SCAN gap changes by −24 meV when squeezed and by +28 meV when stretched, so dE/d ln V is 1.29 eV and dE/dP is −17.8 meV per GPa.", "The gap stays direct, so the least direct gap has nearly the same slope.", "Its elastic constants didn't settle whether the structure is mechanically stable, and these results are for it with its symmetry kept."]}, "run_times": {"this_property": ["r²SCAN relaxation in a fixed cell, 7 runs (12 atoms, 245 k-points): from 9 s (1 step) to 18 s (4 steps) on 16 vCPUs (AMD EPYC), summing to 88 s.", "r²SCAN single point with band energies, 3 runs (12 atoms, 4×4×4 k-mesh, bands at 44 k-points): 16 to 17 s each on 4 vCPUs (AMD EPYC), summing to 50 s.", "Together these used 27 vCPU-minutes."]}}